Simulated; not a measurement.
{"property": "adsorption energy", "adsorbate": "CoCp(CO)2", "adsorbate_name": "dicarbonyl(cyclopentadienyl)cobalt", "adsorbate_formula": "C7H5CoO2", "surface": "bare Rh(111)", "series": ["Adsorption of compounds of Co on bare Rh(111), changing the ligands", "Adsorption of CoCp(CO)2 on the close-packed faces of bare metals, changing the metal"], "definition": "The energy of the slab with one adsorbate, less those of the relaxed clean slab and the free adsorbate, so that a negative one means binding. It has no zero-point, thermal or spin–orbit term.", "method": "Plane-wave PAW DFT, with a dipole correction and Gaussian smearing of 0.2 eV, extrapolated to none. r²SCAN+rVV10 relaxed the slabs at a cutoff of 570 eV with a shifted 2×2 mesh, and their energies are single points with a Γ-centred 3×3 mesh. rev-vdW-DF2 and vdW-DF2 each relaxed the lowest structure and its references again, with no search of its own (so a looser form may be lower in it) and with the slab scaled to its own lattice, at 510 eV (570 for vdW-DF2). The free adsorbate is in a box, at Γ with 0.01 eV of smearing, relaxed from a conformer that the learned potential OrbMol chose. The DFT code's cutoffs are the middle of a smooth edge, and its single points have its search for lower electronic states. The slab's runs have no spin, though r²SCAN+rVV10 would lower the clean one's free energy at this smearing by 0.10 eV by making it magnetic, which is probably an artefact.", "slab": "The slab was cut from the bulk crystal, with 4 atomic layers. The lowest 2 are held at the bulk's places. Its cell has 64 Rh, and one adsorbate on one side, which is 1.01 per nm².", "search": "The learned potential PET-MAD with D3 and another learned potential proposed poses from 240 starts and 48 further moves. DFT took a few steps in 17 trials, and went on to relax 7. The search was for the whole molecule, and didn't look for its reactions, whose products may lie much lower. A further search with PET-MAD, from 80 more starts, let the molecule's ligands slip on its metal, and DFT's trials include its best whole poses. Starts were put in contact, so a barrier may lie between the gas and a structure here.", "known_errors": "Against 16 measured energies of NH₃ and small organic molecules on Cu, Ag, Au and Pt, r²SCAN+rVV10 failed our check. It missed them by 0.22 eV on average (31% of their mean), always binding too strongly, and changes between like cases by 0.22 eV (42%). The other methods' errors in the energies were 11% in rev-vdW-DF2, 34% in vdW-DF2 and 55% in RPBE (4 cases). None of those adsorbates had Co. Against the RPA on its own structures, on Cu, Ru, Mo and TiN, r²SCAN+rVV10 bound molecules more strongly by 0.42 eV on average (44%, in 38 cases), and atoms and radicals by 0.45 eV (12%, in 17). rev-vdW-DF2 did so by 21% and 13%. In 70 random cases, two searches that were at least as thorough as this one differed by over 0.05 eV in five (by up to 1.2 eV, or about 50%), and in a sixth only one of them found a minimum with the molecule whole. So a lower structure is missed in a few per cent or more. In 25 cases, 1.3 to 2 times the area moved the energy by 0.02 eV on average (1%), and 0.19 at most. On ten metallic faces two more held layers moved CO's and O's energies by 0.06 eV on average (2%), and by 0.13 at most.", "adsorption_energy_eV": {"r²SCAN+rVV10": -3.29, "rev-vdW-DF2": -2.88, "vdW-DF2": -1.76}, "agreement": "The 3 functionals agree on the sign. They span 1.53 eV, or 47% of r²SCAN+rVV10's value.", "lower_product_from_another_start": {"about": "So in r²SCAN+rVV10 the whole adsorbate is at best metastable. The barrier to this wasn't calculated and may be high, and other products may lie lower.", "binding": "It is split into C6H5CoO (bonded to the surface's Rh) and CO (bonded to the surface's Rh). Within the adsorbate 1 Co–C bond opened.", "energy_from_the_same_zero_eV": {"r²SCAN+rVV10": -4.04, "rev-vdW-DF2": -3.56, "vdW-DF2": -1.99}}, "log10_of_the_desorption_rate_per_s": {"about": "Only an estimate, which takes the binding energy for the barrier. Its prefactor of 1e16 per second is assumed, and could be off by two or three powers of ten. Each 0.1 eV of error in the energy is about another, and r²SCAN+rVV10 mostly binds too strongly, so the true rate is probably higher, and may lie outside the range. A reaction may come first.", "150 °C": {"r²SCAN+rVV10": -23, "range_over_the_functionals": [-23, -5]}, "300 °C": {"r²SCAN+rVV10": -13, "range_over_the_functionals": [-13, 1]}}, "in_r²SCAN+rVV10": {"geometry": {"about": "A bond here is a distance within 0.4 Å of the sum of two covalent radii, or 0.3 Å with H.", "binding": "2 of its C are each bonded to 1 Rh of the surface; its Co is bonded to 1 Rh of the surface.", "bonds_to_the_surface": {"adsorbate C (which had bonds to 1 Co and 1 O) to surface Rh": {"ang": [1.91, 1.93], "bond_index_ICOBI": [0.74, 0.71]}, "adsorbate Co (which had bonds to 7 C) to surface Rh": {"ang": [2.63], "bond_index_ICOBI": [0.23]}}, "height_of_its_lowest_C_over_the_outermost_Rh_ang": 1.99, "its_most_changed_bonds_free_and_adsorbed_ang": {"Co–C": [[1.716, 1.958], [1.714, 1.924], [2.052, 2.157], [2.091, 2.159]], "C–O": [[1.15, 1.179], [1.15, 1.176]], "C–C": [[1.441, 1.427], [1.437, 1.424], [1.405, 1.418], [1.415, 1.425]]}, "largest_move_in_the_slab_but_for_H_ang": {"Rh": 0.2}, "shortest_distance_to_its_periodic_images_ang": 5.04}, "parts_of_the_energy_eV": {"straining_the_slab": 0.29, "straining_the_adsorbate": 2.45, "between_its_periodic_images_without_the_slab": -0.02, "joining_the_two_in_those_shapes": -6.01}, "rVV10's_term_within_the_whole_eV": -0.84, "bader_charges_e": {"net_on_the_adsorbate's_atoms": -0.11, "at_its_closest_bonds_before_and_after": {"adsorbate C (which had bonds to 1 Co and 1 O)": [0.97, 0.86], "adsorbate Co (which had bonds to 7 C)": [0.67, 0.64], "surface Rh": [-0.06, 0.04]}}, "dipole_of_the_free_adsorbate_debye": 3.1, "work_function_clean_and_covered_eV": [5.23, 4.53], "d_band_centre_of_the_clean_site_from_the_fermi_level_eV": {"Rh": -1.91}, "other_relaxed_structures": [{"binding": "Its Co is bonded to 2 Rh of the surface; 2 of its C are each bonded to 3 Rh of the surface; 2 of its O are each bonded to 1 Rh of the surface.", "closest_bonds": ["adsorbate Co (which had bonds to 7 C) to surface Rh, 2.55 Å", "adsorbate Co (which had bonds to 7 C) to surface Rh, 2.56 Å"], "energy_from_the_same_zero_eV": -3.22}], "structure": {"about": "In Å, from the slab's nearest atom, with z along the outward normal.", "cell_ang": [[10.714, 0.0, 0.0], [-5.357, 9.279, 0.0], [0.0, 0.0, 27.0]], "adsorbate": ["Co 1.47 -0.80 2.00", "C 2.97 0.56 2.75", "C 1.74 0.64 3.46", "C 1.47 -0.63 4.05", "C 2.52 -1.51 3.66", "C 3.44 -0.78 2.86", "H 3.47 1.37 2.25", "H 1.12 1.52 3.54", "H 0.60 -0.89 4.63", "H 2.59 -2.56 3.90", "H 4.35 -1.17 2.43", "C -0.38 -0.18 1.87", "O -1.23 -0.03 2.67", "C 0.83 -2.61 1.81", "O 0.37 -3.41 2.54"], "nearest_atoms_of_the_slab": ["Rh 0.00 0.00 0.00", "Rh 1.38 -2.39 -0.03", "Rh 2.72 -0.02 -0.18", "Rh 4.05 2.29 -0.21", "Rh 4.07 -2.36 -0.19", "Rh -1.35 -2.36 -0.21", "Rh 0.02 -4.70 -0.20", "Rh 5.38 -0.03 -0.21", "Rh -2.68 -0.02 -0.19", "Rh 1.37 2.32 -0.20", "Rh -1.32 2.31 -0.19", "Rh 2.72 -4.68 -0.20", "Rh 6.72 -2.35 -0.21"]}}, "as_the_other_functionals_relaxed_it": {"rev-vdW-DF2": {"lattice_longer_by_percent": 0.6, "bond_from_its_C_to_Rh_ang": 1.93}, "vdW-DF2": {"lattice_longer_by_percent": 4.3, "bond_from_its_C_to_Rh_ang": 1.98}}, "orbital_levels_from_the_vacuum_eV": {"about": "An empty level within 1.2 eV of the vacuum is left out.", "r²SCAN+rVV10": {"free_adsorbate": {"highest_filled": -5.24, "lowest_empty": -2.22}}}, "runs_below": "They are those on the slab with its adsorbate, and any that ran out of memory. The references' had like inputs, and are left out with their warnings. The first steps were stopped after six on purpose, which the DFT code can call a failure.", "run_times": ["relaxations with a learned potential, and not DFT (79 atoms): 49 s on one shared H100.", "search for poses with the learned potential PET-MAD-S 1.6.0 and D3, 2 runs (79 atoms): 917 to 1,154 s each on 16 vCPUs (Intel Xeon).", "r²SCAN+rVV10 first steps from several poses in the DFT code, 5 runs (79 atoms): 364 to 1,197 s each on 8 vCPUs (AMD EPYC, Intel Xeon).", "r²SCAN+rVV10 relaxation, 8 runs (79 atoms): 99 to 1,723 s each on 8 vCPUs (AMD EPYC, Intel Xeon).", "r²SCAN+rVV10 single point, 5 runs (79 atoms): 335 to 763 s each on 8 vCPUs (AMD EPYC, Intel Xeon).", "rev-vdW-DF2 relaxation, 2 runs (79 atoms): 416 to 542 s each on 8 vCPUs (AMD EPYC).", "rev-vdW-DF2 single point, 2 runs (79 atoms): 115 to 138 s each on 8 vCPUs (AMD EPYC).", "vdW-DF2 relaxation, 2 runs (79 atoms): 312 to 442 s each on 8 vCPUs (AMD EPYC).", "vdW-DF2 single point, 2 runs (79 atoms): 82 to 165 s each on 8 vCPUs (AMD EPYC, Intel Xeon)."]}